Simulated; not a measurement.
{"formula": "Ag2BeSnSe4", "space_group": "I-4", "property": "point defect", "of": {"defect": "N on Se's site"}, "method": {"name": "DD-RSH-CAM supercell at one k-point, with the atoms held where r²SCAN+rVV10 left them after a search in PBEsol, and corrected for its size", "program": "VASP 6.6.1, with our DFT code for the band gap and the permittivities, and pydefect 0.10.1 for the correction", "known_error": "Four deep acceptors' levels were 0.4 to 1.2 eV deeper than measured."}, "notes": ["Charges from +1 to −1 were calculated, in a supercell of 48 atoms whose images lie 10.9 Å apart. There, at one mean-value k-point, away from Γ, VASP relaxed six defect structures with PBEsol, and then, with r²SCAN+rVV10, the best at each charge that the defect held. A relaxation stops, often at its first step in the second functional, once it is predicted to gain under 4 meV more in the first or 8 meV in the second, and that gain is counted. One that runs out of steps may have up to 50 meV left. The size correction (after Kumagai and Oba) uses a static permittivity of 10.9 to 11.1 by axis.", "Only the nearest neighbours are listed, so longer bonds may be left out.", "The remaining notes are on the crystal's structure and ground state.", "r²SCAN+rVV10 puts Cu's and Ag's filled d levels too high, so such a compound's gap is typically 0.6 to 1.1 eV too narrow, and can close."], "caution": "Some of these results are doubtful; see the notes after them.", "values": {"host_band_gap_eV": 1.77, "stable_charges": [0, -1], "transition_levels": [{"charges": "0/-1", "above_valence_band_eV": 0.38, "below_conduction_band_eV": 1.39}]}, "structure": {"cell": {"a": 5.965, "c": 10.844}, "sites": [["Ag", "2a", 0, 0, 0], ["Ag", "2c", 0, 0.5, 0.25], ["Be", "2b", 0, 0, 0.5], ["Sn", "2d", 0, 0.5, 0.75], ["Se", "8g", 0.2159, 0.227, 0.6127]], "relaxed_in": "r²SCAN+rVV10", "starting_structure": "a calculated one from the Alexandria database"}, "ground_state": {"method": "r²SCAN+rVV10", "program": "our DFT code", "energy_above_hull_meV_per_atom": 15, "magnetic_order": "none"}, "notes_on_the_results": {"notes": ["VASP then ran DD-RSH-CAM on two of the defect's structures and on the perfect cell, with the atoms held. Those are the states that were stable in r²SCAN or might become so, and the hybrid hasn't tested any other charge. The valence-band top is the perfect cell's highest level, moved by r²SCAN's step from its k-point to the true top, and the gap of 1.8 eV is DD-RSH-CAM's by our DFT code. These values leave out spin–orbit coupling, which narrows the ground state's gap by 0.04 eV. DD-RSH-CAM's share of exact exchange falls from 100% at short range to 12% at long range, which is the inverse of the crystal's electronic permittivity, and is half way between at 0.4 Å.", "As the Fermi level rises through the gap, the defect's charge goes from 0 to −1. (0/−1) lies 0.38 eV above the valence-band top and 1.39 eV below the conduction-band bottom. No positive state was found to be stable in the gap.", "Counting from the valence-band top, the study from r²SCAN+rVV10's energies, in HSE06's gap of 1.4 eV, has (0/−1) shallow, about 0.063 eV from the valence-band top by a hydrogen-like model.", "At a charge of −1, it has 1 Be at 1.60 Å, 1 Sn at 2.02 Å and 2 Ag at 2.25 Å, where Se had 1 Be at 2.23 Å, 1 Sn at 2.56 Å and 2 Ag at 2.64 Å, and lies 0.3 Å off the site. At a charge of 0, with one unpaired electron and 45% of the atoms' spin on one N, it has 1 Be at 1.61 Å, 1 Sn at 2.03 Å and 2 Ag at 2.25 Å, where Se had 1 Be at 2.23 Å, 1 Sn at 2.56 Å and 2 Ag at 2.64 Å, and lies 0.3 Å off the site.", "At a charge of 0, DD-RSH-CAM leaves a force of 1.1 eV/Å, net of any in the perfect cell, on an atom, so that state might gain up to some tenths of an eV by relaxing."]}, "run_times": {"this_property": ["Our DFT code, r²SCAN DFPT permittivity and Born charges with their ground state (8 atoms, 128 k-points, 9×9×9 k-mesh for the density and further k-points of its own for the field's response): 70 s on 16 vCPUs (AMD EPYC).", "Our DFT code, RPA@r²SCAN dielectric matrix at one q-point with its ground state (8 atoms, 4 k-points, 805 empty bands, 150 eV screening cutoff): 19 s on 16 vCPUs (AMD EPYC).", "Our DFT code, DD-RSH-CAM single point (8 atoms, 75 k-points): 50 s on 16 vCPUs (AMD EPYC).", "Our DFT code, DD-RSH-CAM's screened stand-in single point with band energies (8 atoms, 75 k-points, bands at 2 k-points): 63 s on 16 vCPUs (AMD EPYC).", "Our DFT code, r²SCAN single point, 2 runs (8 atoms): 10 s (4×4×4 k-mesh) and 19 s (200 k-points) on 4 vCPUs (AMD EPYC).", "Our DFT code, r²SCAN single point with band energies, 3 runs (8 atoms): from 12 s (5×5×5 k-mesh, bands at 4 k-points) to 32 s (128 k-points, bands at 97 k-points) on 4 vCPUs (AMD EPYC), summing to 59 s.", "Our DFT code, HSE06 single point with band energies (8 atoms, 75 k-points, bands at 2 k-points): 68 s on 16 vCPUs (AMD EPYC).", "Our DFT code, r²SCAN DFPT Γ-point phonons, permittivity and Born charges with their ground state (8 atoms, 128 k-points, 9×9×9 k-mesh for the density and further k-points of its own for the field's response): 1.9 min on 16 vCPUs (AMD EPYC).", "pydefect, finite-size charge corrections, 7 runs: 2 to 3 s each on 4 vCPUs, summing to 16 s.", "Its runs, timed or not, include those on the perfect crystal, and the semilocal search for the defect's structures."]}}